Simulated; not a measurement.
{"material": "amorphous SiO₂/largely crystalline HfO₂ with an oxide layer of 75% Tb and 25% Y", "family": "dipole layers between amorphous silica and largely crystalline hafnia", "design": {"dopant": "Tb", "codopant": "Y", "share": 25}, "added_cations_1e14_per_cm2": {"Tb": 5.44, "Y": 1.81}, "method": "Learned potentials made this structure. NEP89 quenched the two films, and PET-MAD relaxed them, and then, with every mass set to 25 u, melted the middle of the stack at 5000 K, held it at 3200 K for 4.5 ps, cooled it to 1400 K in 9 ps and then to 100 K, and relaxed it. r²SCAN in our DFT code at 500 eV (PAW, Γ point, dipole correction) then relaxed it for up to 12 steps, towards 0.12 eV/Å. Atoms tagged 0 stayed where the potentials put them, and those tagged 2 moved as one body. The undoped stacks' and crystalline oxides' values were calculated beforehand in our DFT code, with the same PAW files. A threshold shift is the vacuum step of a blank, which is the same stack with a layer of HfO₂, less this stack's. The learned potential is poor for open 4f shells, so it melted Y in place of Tb, and only the DFT relaxation tells the two apart. There Tb is trivalent, with its 4f electrons held in the core, so their levels are left out of the gap.", "check_against_measurements": "This method missed its check: for six elements, differences between mean shifts were 0.32 V off, where 0.25 was allowed and predicting no change gives 0.44. That supports a large change's direction, and not its size. The other quantities are unchecked. No measured shift was compared for Tb. Measured with Y alone, in other stacks: −0.14 V for 0.1 nm of its oxide, and −0.22 V for 0.7 nm (Zheng et al., IEEE Transactions on Electron Devices, 2022).", "limits": "There is no silicon channel, gate metal or fixed charge, and the layer was put at the interface by hand. The potentials have no explicit long-range electrostatics. PET-MAD's energies favour large dipoles more than r²SCAN's do, so it probably exaggerates differences between layers. The slab's free faces can set its gap. The melt's height is fixed by an assumed volume for each oxide, which the added thickness mostly repeats.", "note": "This is one small glass. Its step scatters from glass to glass by 0.6 to 1.2 V, depending on the layer, so only the mean of many is a prediction. A state's shares are as our DFT code divides it among the atoms, and another division would give other shares.", "caution": "Some of these results are doubtful; see the notes after them.", "zero_of_the_shifts": "The blank only adds HfO₂ to HfO₂, which should shift nothing, yet its vacuum step lies 0.26 ± 0.05 V from that of the stack with no layer, for an unknown cause. So the zero of these shifts is unsure by about that much, and those from the blank were mostly more negative than the measured ones.", "threshold_shift_of_all_cells_V": {"mean": -0.45, "standard_error": 0.07, "cells": 126, "mean_from_the_stack_with_no_layer": -0.193}, "r2SCAN": {"vacuum_step_hafnia_less_silica_eV": -1.656, "slab_gap_eV": 4.012, "highest_filled_state_shares": {"Si": 0.04, "O": 0.96, "Hf": 0.0, "Tb": 0.0, "Y": 0.0}, "lowest_empty_state_shares": {"Si": 0.0, "O": 0.39, "Hf": 0.59, "Tb": 0.01, "Y": 0.0}, "threshold_shift_V": 0.237, "largest_force_left_eV_per_angstrom": 0.102, "dopants": {"Tb": {"effective_coordination_number": 4.64, "oxygen_bond_angstrom": 2.236, "share_of_its_oxygens_on_Si": 0.57, "share_of_its_oxygens_on_Hf": 0.43}, "Y": {"effective_coordination_number": 5.49, "oxygen_bond_angstrom": 2.261, "share_of_its_oxygens_on_Si": 0.5, "share_of_its_oxygens_on_Hf": 0.67}}, "Si_O_Si_bridges": 40, "oxygens_on_one_Si": 17, "O_O_bonds": 0}, "structure_from_the_learned_potentials": {"cell_angstrom": [10.5, 10.5, 29.0], "elements": "Si O O Si Si Si Si O O Si Si O Si O O O O O O Si O O Si O O O O Si O Si O Si O O O O O O Si O O O Si O Si O Si Si O Si O Si Si O O Si O O O O O O O Si O Si O O O O O O O O O Hf Hf Hf O O O Hf O Hf O Hf O Hf Hf Hf O O O Hf O O Hf Hf O O Hf Hf O O O Hf O O Hf O O Hf O O O O O Hf Hf O O Hf O O Hf O O Hf Hf O O O O O O O O O O O Hf O O O O O Tb O O Tb O O O Y O Tb Tb O Tb Tb O O O Y", "tags": "00011000001101010111011001100101111101110100111110001101111001001010101012121222221222212211211211212121112211121121212211221222211121121121112211111111111111111111", "positions_angstrom": [[0.76, 0.581, 5.766], [4.452, 4.374, 7.932], [8.65, 3.185, 6.655], [3.317, 2.17, 10.827], [9.756, 5.346, 10.164], [4.683, 7.5, 6.466], [5.706, 1.906, 5.859], [0.191, 9.733, 6.473], [2.17, 0.05, 5.114], [8.631, 1.666, 6.066], [6.473, 6.821, 10.593], [4.974, 7.18, 10.123], [9.533, 9.768, 7.616], [2.814, 6.818, 12.047], [4.379, 6.017, 5.853], [0.745, 5.36, 10.743], [1.183, 1.844, 6.692], [0.03, 3.043, 13.941], [9.026, 4.38, 11.323], [8.694, 9.969, 12.903], [5.341, 3.475, 5.594], [1.762, 1.994, 11.058], [7.76, 4.726, 12.375], [3.704, 10.429, 7.369], [3.813, 7.754, 7.822], [4.071, 10.192, 14.116], [9.318, 6.922, 10.035], [9.352, 4.511, 7.259], [2.787, 3.875, 5.955], [2.377, 6.088, 13.428], [4.206, 8.718, 5.475], [5.548, 6.946, 16.343], [10.078, 9.546, 9.163], [5.096, 5.325, 16.472], [6.372, 7.524, 15.077], [7.102, 10.395, 13.108], [7.197, 1.58, 5.316], [8.414, 5.756, 13.423], [3.21, 4.452, 9.074], [6.664, 5.376, 11.333], [8.646, 0.603, 7.309], [3.643, 3.751, 10.491], [1.56, 3.396, 6.903], [2.054, 3.38, 8.448], [4.334, 8.378, 9.229], [2.277, 4.506, 13.274], [2.236, 7.142, 10.555], [0.165, 1.433, 14.11], [2.977, 8.554, 10.066], [7.62, 7.162, 7.614], [9.89, 1.242, 5.073], [4.726, 0.668, 8.399], [3.375, 1.12, 13.677], [10.054, 1.282, 15.6], [8.622, 8.436, 7.611], [9.944, 8.432, 10.369], [7.123, 6.786, 9.095], [4.041, 1.408, 9.615], [4.009, 1.587, 12.237], [9.582, 4.357, 8.855], [0.354, 4.46, 6.624], [0.863, 7.959, 10.906], [4.675, 0.869, 5.139], [4.265, 4.461, 6.308], [9.12, 9.162, 11.569], [3.661, 10.243, 5.744], [2.698, 5.972, 9.424], [8.454, 5.859, 7.03], [3.549, 6.563, 14.483], [5.608, 1.663, 7.476], [7.198, 3.406, 13.123], [6.298, 7.531, 6.727], [2.557, 5.055, 20.279], [6.642, 1.562, 23.925], [10.26, 1.623, 20.186], [5.204, 1.561, 22.399], [6.36, 1.411, 18.308], [10.459, 5.056, 22.395], [6.316, 10.31, 22.112], [9.087, 5.055, 23.863], [3.79, 6.816, 21.919], [10.454, 1.56, 22.396], [6.731, 7.909, 11.757], [5.201, 8.562, 22.405], [3.788, 10.314, 21.916], [7.789, 10.309, 23.497], [9.048, 3.3, 21.912], [3.625, 6.864, 19.874], [7.792, 6.808, 23.497], [7.792, 3.305, 23.495], [2.203, 10.208, 18.423], [1.576, 8.54, 16.533], [3.831, 8.566, 23.877], [1.192, 5.0, 18.798], [7.687, 1.716, 19.951], [9.042, 6.81, 21.912], [3.752, 10.284, 19.799], [8.94, 0.063, 19.816], [1.39, 8.561, 23.924], [10.351, 4.755, 20.264], [2.539, 6.81, 23.501], [8.876, 3.404, 19.698], [6.325, 3.309, 22.104], [8.917, 5.521, 16.397], [10.209, 0.045, 18.116], [3.702, 3.232, 19.863], [1.076, 3.308, 22.104], [6.648, 5.056, 23.925], [1.213, 1.563, 18.474], [1.75, 1.007, 13.856], [1.06, 6.677, 14.306], [2.541, 3.308, 23.498], [4.86, 3.105, 18.063], [2.243, 8.281, 19.884], [1.068, 6.81, 22.111], [4.837, 8.534, 20.22], [1.066, 10.311, 22.11], [8.679, 6.662, 17.958], [2.537, 10.312, 23.501], [9.083, 8.56, 23.867], [7.92, 5.251, 19.277], [2.397, 6.798, 16.15], [3.832, 1.561, 23.873], [3.797, 3.307, 21.915], [6.162, 4.764, 18.256], [6.317, 6.811, 22.113], [1.395, 5.058, 23.924], [10.453, 8.561, 22.397], [5.208, 5.058, 22.4], [4.241, 7.915, 16.586], [4.127, 2.163, 14.71], [9.964, 8.789, 20.085], [9.038, 10.311, 21.91], [5.096, 5.043, 19.972], [7.56, 10.238, 18.372], [6.643, 8.56, 23.927], [2.517, 1.541, 20.035], [6.858, 1.192, 16.148], [1.39, 1.564, 23.925], [5.038, 1.513, 20.207], [0.774, 8.698, 18.545], [10.293, 3.271, 18.126], [3.836, 5.059, 23.869], [9.082, 1.555, 23.87], [9.686, 0.782, 12.984], [6.562, 6.837, 17.677], [3.328, 3.456, 16.35], [5.283, 9.732, 9.09], [1.468, 4.85, 16.391], [0.807, 3.631, 11.977], [2.836, 6.253, 18.084], [9.1, 8.215, 16.824], [2.334, 3.372, 18.382], [3.286, 10.11, 16.456], [7.436, 3.21, 17.984], [10.054, 3.711, 15.985], [8.629, 10.274, 16.382], [2.187, 1.585, 16.641], [5.568, 8.54, 13.355], [6.318, 1.764, 14.105], [0.183, 6.722, 18.329], [8.999, 9.168, 14.282], [4.722, 0.141, 18.018], [9.366, 7.08, 14.726]]}, "structure_after_r2SCAN": {"cell_angstrom": [10.5, 10.5, 29.0], "elements": "Si O O Si Si Si Si O O Si Si O Si O O O O O O Si O O Si O O O O Si O Si O Si O O O O O O Si O O O Si O Si O Si Si O Si O Si Si O O Si O O O O O O O Si O Si O O O O O O O O O Hf Hf Hf O O O Hf O Hf O Hf O Hf Hf Hf O O O Hf O O Hf Hf O O Hf Hf O O O Hf O O Hf O O Hf O O O O O Hf Hf O O Hf O O Hf O O Hf Hf O O O O O O O O O O O Hf O O O O O Tb O O Tb O O O Y O Tb Tb O Tb Tb O O O Y", "tags": "00011000001101010111011001100101111101110100111110001101111001001010101012121222221222212211211211212121112211121121212211221222211121121121112211111111111111111111", "positions_angstrom": [[0.76, 0.581, 5.766], [4.452, 4.374, 7.932], [8.65, 3.185, 6.655], [3.353, 2.152, 10.814], [9.824, 5.436, 10.08], [4.683, 7.5, 6.466], [5.706, 1.906, 5.859], [0.191, 9.733, 6.473], [2.17, 0.05, 5.114], [8.631, 1.666, 6.066], [6.528, 6.865, 10.606], [5.016, 7.216, 10.179], [9.533, 9.768, 7.616], [2.807, 6.664, 11.952], [4.379, 6.017, 5.853], [0.864, 5.568, 10.55], [1.183, 1.844, 6.692], [0.303, 3.155, 13.815], [9.267, 4.512, 11.33], [9.032, 10.002, 12.92], [5.341, 3.475, 5.594], [1.811, 1.99, 11.145], [8.007, 4.833, 12.383], [3.704, 10.429, 7.369], [3.813, 7.754, 7.822], [4.407, 10.229, 14.058], [9.372, 7.001, 9.933], [9.352, 4.511, 7.259], [2.787, 3.875, 5.955], [2.705, 6.071, 13.426], [4.206, 8.718, 5.475], [6.271, 7.039, 16.358], [10.143, 9.572, 9.126], [5.885, 5.421, 16.363], [7.164, 7.622, 15.134], [7.449, 10.352, 13.255], [7.197, 1.58, 5.316], [8.682, 5.842, 13.432], [3.221, 4.444, 9.046], [6.855, 5.451, 11.375], [8.646, 0.603, 7.309], [3.556, 3.775, 10.52], [1.56, 3.396, 6.903], [2.054, 3.38, 8.448], [4.29, 8.348, 9.262], [2.672, 4.472, 13.381], [2.127, 7.024, 10.509], [0.513, 1.556, 14.013], [2.892, 8.45, 10.024], [7.62, 7.162, 7.614], [9.89, 1.242, 5.073], [4.726, 0.668, 8.399], [3.706, 1.157, 13.603], [10.527, 1.426, 15.555], [8.622, 8.436, 7.611], [10.014, 8.491, 10.353], [7.134, 6.777, 9.094], [4.004, 1.49, 9.527], [4.194, 1.575, 12.112], [9.582, 4.357, 8.855], [0.354, 4.46, 6.624], [0.863, 7.998, 11.015], [4.675, 0.869, 5.139], [4.265, 4.461, 6.308], [9.188, 9.269, 11.509], [3.661, 10.243, 5.744], [2.79, 5.968, 9.326], [8.454, 5.859, 7.03], [3.98, 6.661, 14.304], [5.608, 1.663, 7.476], [7.506, 3.485, 13.099], [6.298, 7.531, 6.727], [3.234, 5.058, 20.153], [7.377, 1.533, 23.787], [10.951, 1.572, 20.094], [5.939, 1.532, 22.261], [7.002, 1.48, 18.177], [11.194, 5.027, 22.257], [7.051, 10.281, 21.974], [9.822, 5.026, 23.725], [4.525, 6.787, 21.782], [11.189, 1.531, 22.258], [6.834, 7.974, 11.734], [5.936, 8.533, 22.267], [4.523, 10.285, 21.778], [8.524, 10.28, 23.359], [9.783, 3.272, 21.774], [4.232, 6.881, 19.739], [8.527, 6.78, 23.359], [8.527, 3.277, 23.357], [2.832, 10.189, 18.389], [2.231, 8.608, 16.426], [4.566, 8.537, 23.739], [1.864, 5.009, 18.654], [8.376, 1.739, 19.817], [9.777, 6.782, 21.774], [4.449, 10.358, 19.668], [9.549, 0.066, 19.664], [2.125, 8.532, 23.786], [11.032, 4.806, 20.132], [3.274, 6.782, 23.363], [9.557, 3.435, 19.58], [7.06, 3.28, 21.966], [9.42, 5.638, 16.565], [10.829, 0.104, 18.006], [4.406, 3.29, 19.725], [1.81, 3.279, 21.966], [7.382, 5.028, 23.787], [1.874, 1.578, 18.4], [2.094, 1.109, 13.825], [1.457, 6.622, 14.408], [3.276, 3.279, 23.36], [5.553, 3.176, 17.929], [2.703, 8.114, 19.722], [1.803, 6.781, 21.973], [5.434, 8.544, 20.073], [1.801, 10.283, 21.972], [9.348, 6.905, 18.197], [3.272, 10.283, 23.363], [9.818, 8.532, 23.729], [8.584, 5.273, 19.266], [2.946, 6.818, 16.07], [4.567, 1.532, 23.735], [4.532, 3.278, 21.778], [6.903, 4.823, 18.128], [7.052, 6.782, 21.975], [2.13, 5.029, 23.786], [11.188, 8.532, 22.259], [5.943, 5.029, 22.262], [4.908, 7.968, 16.366], [4.564, 2.194, 14.56], [10.186, 8.547, 19.574], [9.773, 10.282, 21.772], [5.798, 5.027, 19.865], [8.143, 10.28, 18.251], [7.378, 8.531, 23.789], [3.223, 1.572, 19.934], [7.365, 1.254, 16.082], [2.125, 1.535, 23.788], [5.744, 1.525, 20.079], [1.347, 8.721, 18.304], [10.974, 3.274, 18.05], [4.571, 5.03, 23.731], [9.817, 1.526, 23.732], [9.971, 0.848, 12.975], [7.196, 6.973, 17.751], [3.924, 3.504, 16.245], [5.215, 9.74, 9.144], [2.072, 4.827, 16.343], [1.165, 3.851, 11.922], [3.607, 6.191, 17.902], [9.782, 8.294, 16.821], [3.004, 3.37, 18.289], [3.898, 10.147, 16.366], [8.164, 3.252, 17.858], [10.54, 3.855, 15.95], [9.185, 10.319, 16.257], [2.828, 1.584, 16.573], [5.929, 8.518, 13.518], [6.733, 1.793, 14.06], [0.933, 6.709, 18.05], [9.521, 9.183, 14.228], [5.354, 0.206, 17.895], [9.657, 7.094, 14.812]]}, "notes_on_the_results": {"known_limit": "Where our DFT code holds a lanthanide's 4f shell in the core, it uses pslibrary's PAW files with an added f projector. That projector was set by agreement with VASP, so a repeat in VASP isn't wholly independent. "}, "run_times": ["melt and quench of 2 cells with the learned potential PET-MAD, 64 runs (164 atoms): 2,499 to 4,549 s each on 4 vCPUs (AMD EPYC, Intel Xeon).", "r²SCAN relaxation in our DFT code, 127 runs (164 atoms): 147 to 1,082 s each on 16 vCPUs (AMD EPYC, Intel Xeon).", "HSE06 single point in our DFT code, 4 runs (164 atoms): 562 to 1,181 s each on 16 vCPUs (AMD EPYC, Intel Xeon)."]}